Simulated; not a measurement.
{"formula": "Li2CaMoCl8", "space_group": "P-1", "property": "band gap", "method": {"name": "HSE06, without phonons or spin–orbit coupling", "program": "dft", "known_error": "In our one test on a magnet of a 4d or 5d metal HSE06's gap was about 2 eV wider than the measured one, and in 44 magnetic insulators of 3d metals it missed by 0.7 eV on average."}, "notes": ["Whether the gap is direct is judged in the zone of the magnetic cell, which is twice as large as the crystal's primitive cell and folds its bands.", "An atomic sphere holds only a third to three quarters of a 4d or 5d ion's spin.", "The remaining notes are on the crystal's structure and ground state.", "r²SCAN+U+rVV10 can choose the wrong magnetic order, or give one to a crystal that really has none."], "caution": "The crystal's structure or ground state is in some doubt; see the notes after the results.", "values": {"band_gap_eV": 1.74, "gap_type": "direct", "least_direct_gap_eV": 1.74, "sizes_of_the_largest_moments_within_atomic_spheres_μB": {"Mo": 1.39}}, "structure": {"cell": {"a": 6.226, "b": 6.332, "c": 7.81, "alpha": 71.91, "beta": 89.01, "gamma": 78.59}, "sites": [["Li", "2i", 0.4545, 0.3474, 0.1854], ["Ca", "1a", 0, 0, 0], ["Mo", "1b", 0, 0, 0.5], ["Cl", "2i", 0.0893, 0.2586, 0.2114], ["Cl", "2i", 0.1222, 0.2242, 0.6586], ["Cl", "2i", 0.3569, 0.7755, 0.5277], ["Cl", "2i", 0.401, 0.7398, 0.0665]], "relaxed_in": "r²SCAN+U+rVV10 (U = 2.7 eV on Mo)", "starting_structure": "a calculated one from the Alexandria database"}, "ground_state": {"method": "r²SCAN+U+rVV10", "program": "dft", "energy_above_hull_meV_per_atom": 40, "band_gap_eV": 1.36, "magnetic_order": "antiferromagnetic", "kind_of_order_is_decided_in_this_method": false}, "notes_on_the_results": {"notes": ["The remaining notes are on the crystal's structure and ground state.", "The magnetic order is undecided, since the lowest states are too close to rank with confidence.", "The gap depends on the order: in r²SCAN+U+rVV10 and on the same k-points, another state, with a net moment of 2.0 μB per formula unit, has a gap that is 0.07 eV narrower.", "The gap in r²SCAN+U+rVV10 may be too narrow, but a U on Mo or W can also open a gap in a crystal that is really a metal."]}, "run_times": {"this_property": ["HSE06 single point with band energies, 2 runs (24 atoms, 16 k-points, bands at 5 k-points, spin-polarised): 65 s to 2.0 min each on 32 vCPUs (Intel Xeon).", "PBEsol+U single point, 2 runs (24 atoms, 9 k-points, spin-polarised): 13 to 14 s each on 4 vCPUs (Intel Xeon).", "PBEsol+U search for the lowest filling of the orbitals (24 atoms, 9 k-points, spin-polarised, light settings): 1.9 min on 4 vCPUs (Intel Xeon).", "Together these used 1.8 vCPU-hours."]}}